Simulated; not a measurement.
{"formula": "Cs2Na2ThSe4", "space_group": "C2/m", "property": "spin–orbit splittings at the band edges", "method": {"name": "r²SCAN with spin–orbit coupling", "program": "dft", "known_error": "In our tests on 11 semiconductors with no atom heavier than tellurium, r²SCAN's split-off energies were typically 5% under the measured ones (in Carrier and Wei, arXiv:cond-mat/0403409), while its gaps are usually too narrow, and its spin splittings have had only one test against measurement (Sakano et al., arXiv:1205.3005)."}, "notes": ["The bands, and so the gap, were made self-consistent with spin–orbit coupling, with no atom moved.", "The crystal has an inversion, which with time reversal keeps every level twofold, so no band's spins are split.", "The remaining notes are on the crystal's structure and ground state.", "The gap in r²SCAN+rVV10 is typically 20 to 30% too narrow, by our tests."], "structure": {"cell": {"a": 16.667, "b": 4.5, "c": 8.344, "beta": 110.14}, "sites": [["Cs", "4i", 0.137, 0, 0.5612], ["Na", "4i", 0.3193, 0, 0.0242], ["Th", "2a", 0, 0, 0], ["Se", "4i", 0.1854, 0, 0.171], ["Se", "4i", 0.4912, 0, 0.2279]], "relaxed_in": "r²SCAN+rVV10", "starting_structure": "a calculated one from the Alexandria database"}, "values": {"r²SCAN_gap_without_the_coupling_eV": 2.57, "r²SCAN_gap_with_the_coupling_eV": 2.54, "valence_top_at": "Γ", "conduction_bottom_at": "Γ", "valence_spin_splitting_meV": 0, "valence_spin_splitting_coefficient_α_eV_Å": 0, "conduction_spin_splitting_meV": 0, "conduction_spin_splitting_coefficient_α_eV_Å": 0}, "ground_state": {"method": "r²SCAN+rVV10", "program": "dft", "energy_above_hull_meV_per_atom": 27, "magnetic_order": "none"}, "notes_on_the_results": {"notes": ["Without the coupling, neither edge is a threefold level that lies clear of the other bands, so no split-off energy is given."]}, "run_times": {"this_property": ["r²SCAN single point, 2 runs (9 atoms): 10 s (36 k-points) and 27 s (128 k-points) on 4 vCPUs (Intel Xeon).", "r²SCAN single point with band energies (9 atoms, 36 k-points, bands at 85 k-points): 6 s on 16 vCPUs (AMD EPYC).", "r²SCAN single point with band energies (9 atoms, 36 k-points, bands at 21 k-points): 17 s on 4 vCPUs (Intel Xeon).", "r²SCAN+SOC single point with band energies (9 atoms, 36 k-points, with a search for the band edges): 3.8 min on 16 vCPUs (AMD EPYC).", "Together these used 66 vCPU-minutes."]}}